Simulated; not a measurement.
{"formula": "C24H24B2O6", "space_group": "P-1", "property": "orbital make-up of the electronic states", "method": {"name": "r²SCAN+rVV10, with Löwdin's projections of the states", "program": "our DFT code", "known_error": "In our tests on 61 crystals, our DFT code and VASP agreed within 0.05 eV on a centre and 1 point on a share nine times in ten, but another choice of orbitals often changes a share by 10 to 60% of itself, and typically moves a centre by 0.1 eV, or by 0.3 for an early metal's d and 0.7 for a metal's p."}, "notes": ["Our DFT code projects the states on free atoms' orbitals, made orthogonal by Löwdin's method, and our own script averages over energy, so counts and shares are approximate.", "A shell's centre is the mean energy of the middle 80% of its filled states, over all its element's atoms, and its marks are the means around their 10% and 90% points. Its count includes its share of the bonds, so a formally empty shell has one too.", "Energies are from the valence-band top, and states are counted down to −12 eV. A shell may have gaps between its marks, so its centre is a mean and needn't be a level. Weight in a distant band can pull a mark far out, and the centre too.", "The shares of the highest filled and the lowest empty state are means over any states that are degenerate with them. Those within 0.3 eV can differ, since a flatter band nearby can outweigh that state.", "The rest of the states lies in shells that aren't named, such as most elements' outer s, or in no orbital, as between the atoms.", "The remaining notes are on the crystal's structure and ground state.", "In a crystal of molecules, the gap in r²SCAN+rVV10 was typically 35 to 45% narrower than by G₀W₀ in our tests."], "caution": "Some of these results are doubtful; see the notes after them.", "values": {"filled_shells": {"C 2p": {"electrons_per_atom": 2.8, "centre_eV": -5.34, "lower_mark_eV": -9.8, "upper_mark_eV": -1.7}, "H 1s": {"electrons_per_atom": 0.7, "centre_eV": -5.77, "lower_mark_eV": -10.0, "upper_mark_eV": -3.4}, "B 2p": {"electrons_per_atom": 1.3, "centre_eV": -5.83, "lower_mark_eV": -10.0, "upper_mark_eV": -2.0}, "O 2p": {"electrons_per_atom": 4.5, "centre_eV": -5.57, "lower_mark_eV": -9.9, "upper_mark_eV": -2.4}}, "shares_within_0.3_eV_of_the_valence_band_top_percent": {"C 2p": 72, "O 2p": 23, "B 2p": 4, "the rest": 1}, "shares_within_0.3_eV_of_the_conduction_band_bottom_percent": {"C 2p": 68, "B 2p": 18, "O 2p": 10, "H 1s": 1, "the rest": 4}, "shares_of_the_highest_filled_state_percent": {"C 2p": 72, "O 2p": 24, "B 2p": 4, "the rest": 1}, "shares_of_the_lowest_empty_state_percent": {"C 2p": 74, "B 2p": 17, "O 2p": 4, "the rest": 4}}, "structure": {"cell": {"a": 5.811, "b": 6.019, "c": 15.267, "alpha": 81.56, "beta": 88.64, "gamma": 69.23}, "sites": [["C", "2i", 0.0053, 0.4147, 0.2927], ["C", "2i", 0.0185, 0.0797, 0.1797], ["C", "2i", 0.1194, 0.3005, 0.9639], ["C", "2i", 0.1192, 0.0881, 0.5835], ["C", "2i", 0.1335, 0.5804, 0.0503], ["C", "2i", 0.2007, 0.7358, 0.8062], ["C", "2i", 0.2043, 0.2508, 0.6302], ["C", "2i", 0.2099, 0.5683, 0.7514], ["C", "2i", 0.229, 0.2377, 0.2765], ["C", "2i", 0.2345, 0.075, 0.2207], ["C", "2i", 0.2649, 0.3751, 0.0146], ["C", "2i", 0.375, 0.3469, 0.573], ["H", "2i", -0.0108, 0.0263, 0.6231], ["H", "2i", 0.0321, 0.1835, 0.5195], ["H", "2i", 0.277, 0.9316, 0.5714], ["H", "2i", 0.2886, 0.4264, 0.5075], ["H", "2i", 0.293, 0.1544, 0.6941], ["H", "2i", 0.3709, 0.7216, 0.8382], ["H", "2i", 0.385, 0.4308, 0.7426], ["H", "2i", 0.3953, 0.2334, 0.3086], ["H", "2i", 0.4095, 0.9423, 0.2071], ["H", "2i", 0.4234, 0.4809, 0.6014], ["H", "2i", 0.4607, 0.2792, 0.0251], ["H", "2i", 0.454, 0.801, 0.4349], ["B", "2i", 0.0179, 0.8935, 0.1217], ["O", "2i", 0.0179, 0.5574, 0.3516], ["O", "2i", 0.1943, 0.104, 0.9201], ["O", "2i", 0.2218, 0.6993, 0.1039]], "relaxed_in": "r²SCAN+rVV10", "starting_structure": "a measured one from the Crystallography Open Database"}, "ground_state": {"method": "r²SCAN+rVV10", "program": "our DFT code", "energy_above_hull_meV_per_atom": 208, "magnetic_order": "none"}, "notes_on_the_results": {"notes": ["What a shell has below the lowest energy that is counted, as in the 2s bands of N, O and F, is left out, so its count can be short. That limit may run through a band here, so the marks and centres of B 2p may depend on it.", "The remaining notes are on the crystal's structure and ground state.", "Its volume ends 5% smaller than in the measured structure from which it began. The calculation leaves out thermal and zero-point expansion."]}, "run_times": {"this_property": ["Our DFT code, r²SCAN+rVV10 single point with density of states (56 atoms, 75 k-points, 400-point k-mesh for the density of states): 2.3 min on 16 vCPUs (Intel Xeon)."]}}